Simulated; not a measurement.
{"formula": "Sr4NiRe2O12", "space_group": "R-3m", "property": "magnetic ground state among collinear orders", "method": {"name": "r²SCAN+U (U = 2.4 eV on Ni)", "program": "dft", "known_error": "On oxides and halides with a U in our tests, it told rightly whether a magnet has a net moment or is an antiferromagnet in 158 of 184, missed measured ordered moments by 0.3 μB on average, and gave an order to 10 of 11 that really have none. Its competing phases and elements may have used one too. Put on one zero, their energies agreed within 0.13 meV per atom in nine of ten, but about one magnetic run in fifty ended in another state."}, "notes": ["The moments are spins alone, and a site's is that within a sphere whose radius is about 0.4 of its atom's shortest bond.", "A label such as O1 counts that element's sites, in the structure's order.", "The values with spin–orbit coupling rest on a further run, with no atom moved and the spins started along c. All the others leave it out.", "In our tests on oxides of divalent Mn or Ni, the gap in r²SCAN with a U was mostly too narrow, by up to 1.8 eV.", "With spin–orbit coupling a gap in r²SCAN+U is usually too narrow, so it needn't be nearer the real one than the gap without."], "caution": "Some of these results are doubtful; see the notes after them.", "structure": {"cell": {"a": 5.525, "c": 26.781}, "sites": [["Sr", "6c", 0, 0, 0.1319], ["Sr", "6c", 0, 0, 0.292], ["Ni", "3a", 0, 0, 0], ["Re", "6c", 0, 0, 0.4206], ["O", "18h", 0.1594, 0.8406, 0.6231], ["O", "18h", 0.1622, 0.8378, 0.4563]], "relaxed_in": "r²SCAN+U (U = 2.4 eV on Ni)", "starting_structure": "a calculated one from the Open Quantum Materials Database"}, "values": {"magnetic_order": "ferromagnetic", "kind_of_order_is_decided_in_this_method": false, "net_moment_μB_per_formula_unit": 2.0, "magnetisation_T": 0.099, "site_moments_μB": {"Ni": 1.71, "O1": 0.03}, "with_spin_orbit": {"sizes_of_spin_moments_μB": {"Ni": 1.71}, "net_spin_moment_μB_per_formula_unit": 2.0}, "without_it_on_the_same_k_points": {"sizes_of_spin_moments_μB": {"Ni": 1.71}, "net_spin_moment_μB_per_formula_unit": 2.0}}, "ground_state": {"method": "r²SCAN+U", "program": "dft", "energy_above_hull_meV_per_atom": 0}, "notes_on_the_results": {"notes": ["The lowest orders that were compared lie within 1 meV per magnetic atom of each other, so in this method the crystal would order only below about 10 K, if at all, unless other pairs of spins couple more strongly.", "The magnetic order is undecided, since the lowest states are too close to rank with confidence. One of them has opposed spins and no net moment, and the values are for another.", "This is the lowest state found from five collinear starts. With the full k-points, and relaxed only where that promised a gain, the best other state, in which the share of Ni–Ni pairs that are opposed is none at 5.53 Å and all at 9.48 Å, lies within 0.1 meV per Ni of it."]}}